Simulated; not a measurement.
{"formula": "ScZr3Ti2", "space_group": "P-62m", "property": "plasma frequency and Fermi velocity", "method": {"name": "r²SCAN", "program": "The DFT code and BoltzTraP2 26.3.1", "known_error": "In our tests on 28 metals, its plasma frequencies missed the measured ones by 13% in the median and were mostly too high, most of all in the magnets Fe and FeSn, at 1.7 and 2.6 times the measured."}, "notes": ["BoltzTraP2 interpolated the bands from 182 irreducible k-points. The sums over the Fermi surface are at 300 K, without spin–orbit coupling. The plasma frequency is Drude's, unscreened. All electrons are taken to have one mean free path λ, which isn't calculated. Correlations that make electrons heavier are left out.", "These are the figures of the magnetic order that is given, and can change much with that order.", "The remaining notes are on the crystal's structure and ground state.", "r²SCAN can give a metal moments that are too large, or that the real one lacks, and can choose the wrong order."], "structure": {"cell": {"a": 5.504, "c": 4.983}, "sites": [["Sc", "1a", 0, 0, 0], ["Zr", "3g", 0.3502, 0, 0.5], ["Ti", "2c", "1/3", "2/3", 0]], "relaxed_in": "r²SCAN", "starting_structure": "a calculated one from the Open Quantum Materials Database"}, "values": {"plasma_frequency_eV": 2.1, "rms_fermi_velocity_1e5_m_per_s": 2.36, "resistivity_times_mean_free_path_1e-16_ohm_m2": 28.6, "lowest_plasma_frequency_eV": 1.73, "highest_plasma_frequency_eV": 2.26, "resistivity_times_mean_free_path_along_best_axis_1e-16_ohm_m2": 26.9, "resistivity_times_mean_free_path_along_worst_axis_1e-16_ohm_m2": 32.8}, "ground_state": {"method": "r²SCAN", "program": "dft", "energy_above_hull_meV_per_atom": 68, "magnetic_order": "antiferromagnetic"}, "notes_on_the_results": {"notes": ["The plasma frequency is 2.26 eV in the ab plane and 1.73 along c, with a root mean square of 2.10. On their own k-mesh, these sums have 0.66 states per eV and atom at the Fermi level.", "The resistivity times λ is 26.9 × 10⁻¹⁶ Ω m² in the ab plane and 32.8 along c, with a harmonic mean of 28.6."]}, "run_times": {"this_property": ["r²SCAN single point with band energies, 3 runs (6 atoms, 810 k-points, spin-polarised): from 20 s (bands at 182 k-points) to 37 s (bands at 320 k-points) on 16 vCPUs (Intel Xeon), summing to 81 s.", "BoltzTraP2, band interpolation and Boltzmann transport, 2 runs (6 atoms, 16 bands): 5 s (90 irreducible k-points) and 6 s (182 irreducible k-points) on 4 vCPUs (Intel Xeon).", "Together these used 22 vCPU-minutes."]}}